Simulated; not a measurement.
{"formula": "LaNi4In", "space_group": "F-43m", "property": "electric field gradients and quadrupole couplings", "method": {"name": "r²SCAN", "program": "our DFT code", "known_error": "In our tests on 74 crystals, 83 quadrupole couplings of various elements lay typically 10% from the measured ones, and within 25% four times in five, though small ones can be far off."}, "notes": ["The gradients are for atoms at rest. Vzz is the tensor's principal value of largest size. A coupling is the size of eQVzz/h, for the isotope's tabulated quadrupole moment Q (Stone, IAEA, INDC(NDS)-0833, 2021).", "Spin–orbit coupling is left out, which can move the gradients at and beside In. In our tests it moved some heavy elements' by next to nothing, and Bi's in Bi₂Se₃ by over half.", "The gradient at Ni is less sure than the known error says. In our repeats of gradients over 0.3 × 10²¹ V/m² that passed our other checks, our DFT code's and VASP's sizes differed by over a quarter at 17 of 48 sites of Ni and 12 of 44 of Ir, against 4% of all others."], "caution": "The crystal's structure or ground state is in some doubt; see the notes after the results.", "values": {"sites": {"La": {"Vzz_1e21_V_per_m2": 0.0}, "Ni": {"Vzz_1e21_V_per_m2": -3.5, "asymmetry": 0.0, "Vzz_axis": "along ⟨111⟩", "isotope": "61Ni", "quadrupole_coupling_size_MHz": 13.7, "highest_NQR_line_MHz": 6.85}, "In": {"Vzz_1e21_V_per_m2": 0.0}}}, "structure": {"cell": {"a": 7.138}, "sites": [["La", "4a", 0, 0, 0], ["Ni", "16e", 0.6231, 0.6231, 0.6231], ["In", "4c", 0.25, 0.25, 0.25]], "relaxed_in": "r²SCAN", "starting_structure": "a calculated one from the Alexandria database"}, "ground_state": {"method": "r²SCAN", "program": "our DFT code", "energy_above_hull_meV_per_atom": 45, "magnetic_order": "none"}, "notes_on_the_results": {"notes": ["Among the atoms of Ni, Vzz lies along 4 different directions.", "By Löwdin's projections, Ni's d orbitals hold 8.87 electrons, and dxy + dx²−y² − (dxz + dyz)/2 − dz² is +0.11, with z along the axis of Vzz. These counts move charge from anions to cations, so they compare only between sites with like neighbours, and to about 0.03 electron. A positive imbalance makes Vzz more positive, but uneven p orbitals, which aren't counted, often outweigh it.", "The remaining notes are on the crystal's structure and ground state.", "Another structure of this formula, one built by analogy with a form of LaNi₄Al, in space group Cmmm, lies 20 meV per atom below the crystal."]}, "run_times": {"this_property": ["Our DFT code, r²SCAN single point with electric field gradients, 2 runs (6 atoms): 27 s (13×13×13 k-mesh) and 40 s (16×16×16 k-mesh) on 4 vCPUs (Intel Xeon).", "Our DFT code, r²SCAN single point (6 atoms, 1,024 k-points): 26 s on 4 vCPUs (Intel Xeon).", "Together these used 6.2 vCPU-minutes."]}}